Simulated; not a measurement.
{"formula": "Cu3PSe4", "space_group": "Pmn2_1", "property": "point defect", "of": {"defect": "interstitial Cu"}, "method": {"name": "DD-RSH-CAM supercell at one k-point, with the atoms held where r²SCAN left them after a search in PBEsol, and corrected for its size", "program": "VASP 6.6.1, with our DFT code for the band gap and the permittivities, and pydefect 0.10.1 for the correction", "known_error": "This sort of defect wasn't checked systematically, but donors' levels deeper than 0.1 eV were 0.4 eV from measured ones on average, and anion vacancies' 0.2 eV."}, "notes": ["Those differ slightly, which adds to the error of any difference between the runs, and can by itself fail a check.", "Charges from +3 to −1 were calculated, in a supercell of 64 atoms whose images lie 12.0 Å apart. There, at one mean-value k-point, away from Γ, VASP relaxed nine defect structures with PBEsol, and then, with r²SCAN, the best at each charge that the defect held. A relaxation stops, often at its first step in the second functional, once it is predicted to gain under 4 meV more in the first or 8 meV in the second, and that gain is counted. One that runs out of steps may have up to 50 meV left. The size correction (after Kumagai and Oba) uses a static permittivity of 12.3 to 13.1 by axis, from our DFT code's perturbation theory with r²SCAN. That functional gives this crystal a direct gap of only 0.34 eV, so the permittivity is a rough one, from a coarse k-mesh that avoids the points of high symmetry.", "Where Cu has a partly filled d or f shell, its levels are less sure, since its structures and spins are r²SCAN's, and a hybrid too can misplace such a shell.", "Only its likeliest places were calculated, so a lower one may have been missed. Only the nearest neighbours are listed, so longer bonds may be left out.", "The remaining notes are on the crystal's structure and ground state.", "r²SCAN puts Cu's and Ag's filled d levels too high, so such a compound's gap is typically 0.6 to 1.1 eV too narrow, and can close."], "caution": "Some of these results are doubtful; see the notes after them.", "values": {"host_band_gap_eV": 1.26, "stable_charges": [1, 0], "further_charges_may_be_stable": true, "transition_levels": [{"charges": "+1/0", "above_valence_band_eV": null, "below_conduction_band_eV": null}]}, "structure": {"cell": {"a": 7.675, "b": 6.668, "c": 6.377}, "sites": [["Cu", "2a", 0, 0.1539, 0], ["Cu", "4b", 0.2465, 0.3242, 0.4897], ["P", "2a", 0, 0.8275, 0.4989], ["Se", "2a", 0, 0.1453, 0.623], ["Se", "2a", 0, 0.8214, 0.1423], ["Se", "4b", 0.2427, 0.6639, 0.6168]], "relaxed_in": "r²SCAN", "starting_structure": "a measured one from the Crystallography Open Database"}, "ground_state": {"method": "r²SCAN", "program": "our DFT code", "energy_above_hull_meV_per_atom": 0, "magnetic_order": "none"}, "notes_on_the_results": {"notes": ["VASP then ran DD-RSH-CAM on two of the defect's structures and on the perfect cell, with the atoms held. Those are the states that were stable in r²SCAN or might become so, and the hybrid hasn't tested any other charge. The valence-band top is the perfect cell's highest level, moved by r²SCAN's step from its k-point to the true top, and the gap of 1.3 eV is DD-RSH-CAM's by our DFT code. DD-RSH-CAM's share of exact exchange falls from 100% at short range to 8% at long range, which is the inverse of the crystal's electronic permittivity, and is half way between at 0.4 Å. In our tests DD-RSH-CAM gives Cu₂O its measured gap, but makes those of CuCl, CuBr and CuI 0.5 to 0.8 eV too wide.", "As the Fermi level rises through the gap, the defect's charge goes from +1 to 0. (+1/0) isn't settled: at a charge of 0, not every starting structure settled in the search for a distortion that traps its electron. It isn't known whether the defect can turn negative.", "Counting from the valence-band top, the study from r²SCAN's energies, in HSE06's gap of 1.1 eV, has (+1/−1) unsettled at 0.81 eV.", "At a charge of +1, it has 4 Cu at 2.52 to 3.05 Å and 6 Se at 2.57 to 2.95 Å.", "At a charge of −1, DD-RSH-CAM leaves a force of 1.0 eV/Å, net of any in the perfect cell, on an atom of a localised state that misses being stable by 0.13 eV, so that state might gain up to some tenths of an eV by relaxing."]}, "run_times": {"this_property": ["Our DFT code, r²SCAN DFPT permittivity and Born charges with their ground state (16 atoms, 120 k-points, further k-points of its own for the field's response): 3.1 min on 16 vCPUs (AMD EPYC).", "Our DFT code, RPA@r²SCAN dielectric matrix at one q-point with its ground state (16 atoms, 2 k-points, 1,361 empty bands, 150 eV screening cutoff): 35 s on 16 vCPUs (AMD EPYC).", "Our DFT code, DD-RSH-CAM single point (16 atoms, 54 k-points): 4.3 min on 16 vCPUs (AMD EPYC).", "Our DFT code, DD-RSH-CAM's screened stand-in single point with band energies (16 atoms, 54 k-points, bands at 3 k-points): 5.0 min on 16 vCPUs (AMD EPYC).", "Our DFT code, r²SCAN single point (16 atoms, 36 k-points): 10 s on 4 vCPUs (AMD EPYC).", "Our DFT code, HSE06 single point with band energies (16 atoms, 54 k-points, bands at 3 k-points): 4.8 min on 16 vCPUs (AMD EPYC).", "Our DFT code, r²SCAN single point with band energies (16 atoms, 64 k-points, bands at 4 k-points): 28 s on 4 vCPUs (AMD EPYC).", "Our DFT code, r²SCAN DFPT permittivity and Born charges with their ground state (16 atoms, 36 k-points): 5.7 min on 16 vCPUs (AMD EPYC).", "Our DFT code, r²SCAN DFPT Γ-point phonons with their ground state (16 atoms, 36 k-points): 51 min on 16 vCPUs (AMD EPYC).", "pydefect, finite-size charge corrections, 11 runs: 2 to 3 s each on 4 vCPUs (AMD EPYC), summing to 25 s.", "Its runs, timed or not, include those on the perfect crystal, and the semilocal search for the defect's structures."]}}